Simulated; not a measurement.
{"formula": "MgCdTe2", "space_group": "R3m", "property": "vacancy", "of": {"defect": "Mg vacancy", "charge": 0}, "method": {"name": "r²SCAN+rVV10 supercell, relaxed in a fixed cell", "program": "dft", "known_error": "In 25 pure metals the vacancy's energy was 0.3 eV from the measured one on average and up to 1.1 eV off, and five vacancies other than O's in compounds with a gap were 0.2 to 1.1 eV too low; no alloy or metallic compound was checked, and of magnetic compounds only two oxides, whose O vacancies were 0.3 and 0.9 eV too high."}, "notes": ["It is in a supercell of 64 atoms that repeats every 13.0 Å.", "In the compound the chemical potential of Mg is at most its element's, and wherever it is lower, the vacancy costs less by as much.", "Only the neutral defect was calculated, though in a crystal with a gap a charged one may cost less.", "The values leave out spin–orbit coupling.", "The remaining notes are on the crystal's structure and ground state.", "The gap in r²SCAN+rVV10 is typically 20 to 30% too narrow, by our tests.", "With spin–orbit coupling a gap in r²SCAN+rVV10 is usually too narrow, so it needn't be nearer the real one than the gap without."], "caution": "Some of these results are doubtful; see the notes after them.", "values": {"formation_energy_with_its_atom_put_in_its_element_eV": 4.25, "element_as": "hcp Mg (space group P6_3/mmc)", "change_of_net_moment_muB": 0.0}, "structure": {"cell": {"a": 4.585, "c": 22.399}, "sites": [["Mg", "3a", 0, 0, 0], ["Cd", "3a", 0, 0, 0.4986], ["Te", "3a", 0, 0, 0.3725], ["Te", "3a", 0, 0, 0.8755]], "relaxed_in": "r²SCAN+rVV10", "starting_structure": "a calculated one from the Alexandria database"}, "ground_state": {"method": "r²SCAN+rVV10", "program": "dft", "energy_above_hull_meV_per_atom": 2, "magnetic_order": "none"}, "notes_on_the_results": {"notes": ["With no atom moved, it would take 4.49 eV in a run without spin, and perhaps far less with spin.", "Relaxing moves the nearest atoms: 4 Te by 0.15 to 0.71 Å inwards. The only distance that shortens by 0.4 Å or more, to under 3.6 Å, is Te–Te, from 4.52 to 2.82 Å.", "The crystal's gap in r²SCAN+rVV10 is 1.85 eV, and the vacancy leaves 2.0 empty states in it, about 1.4 eV above the valence band.", "A learned potential (PET-OMat) gave DFT its first guess, and found no other low minimum by pushing the atoms around this vacancy. Two further starting structures for DFT had a new bond between two of the vacancy's anions. One of those gave the lowest form. Also relaxed: the same site from its first guess, 0.05 eV higher (its largest move is Te's 0.26 Å); the same site from a starting structure with bonded anions, 0.23 eV higher (its largest move is Te's 0.89 Å and its shortest new contact is Te–Te at 2.82 Å)."]}, "run_times": {"this_property": ["The learned potential PET-OMat, relaxations of a supercell with a vacancy (63 atoms, 1 defect position): 22 s on 16 vCPUs (Intel Xeon).", "r²SCAN+rVV10 relaxation in a fixed cell, 5 runs (4 k-points): from 30 s (63 atoms, 5 steps) to 77 s (63 atoms, spin-polarised, 4 steps) on 16 vCPUs (AMD EPYC), summing to 4.6 min.", "r²SCAN+rVV10 single point, 12 runs (63 atoms): from 24 s (4 k-points) to 2.0 min (3×3×3 k-mesh, spin-polarised) on 16 vCPUs (AMD EPYC), summing to 12 min.", "r²SCAN+rVV10 single point, 2 runs (4 atoms): 6 s (64 k-points) and 10 s (432 k-points) on 4 vCPUs (AMD EPYC).", "Together these used 4.5 vCPU-hours.", "Its runs, timed or not, include those on the perfect crystal, but not any shared ones behind its element's energy."]}}